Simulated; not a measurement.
{"formula": "LiAg2AlF6", "space_group": "Fm-3m", "property": "spin–orbit splittings at the band edges", "method": {"name": "r²SCAN with spin–orbit coupling", "program": "dft", "known_error": "In our tests on 11 semiconductors with no atom heavier than tellurium, r²SCAN's split-off energies were typically 5% under the measured ones (in Carrier and Wei, arXiv:cond-mat/0403409), while its gaps are usually too narrow, and its spin splittings have had only one test against measurement (Sakano et al., arXiv:1205.3005)."}, "notes": ["The bands, and so the gap, were made self-consistent with spin–orbit coupling, with no atom moved.", "The crystal has an inversion, which with time reversal keeps every level twofold, so no band's spins are split.", "The remaining notes are on the crystal's structure and ground state.", "r²SCAN puts Cu's and Ag's filled d levels too high, so such a compound's gap is typically 1 to 2 eV too narrow, and can close."], "values": {"r²SCAN_gap_without_the_coupling_eV": 2.81, "r²SCAN_gap_with_the_coupling_eV": 2.64, "valence_top_at": "X", "conduction_bottom_at": "Γ", "valence_spin_splitting_meV": 0, "valence_spin_splitting_coefficient_α_eV_Å": 0, "conduction_spin_splitting_meV": 0, "conduction_spin_splitting_coefficient_α_eV_Å": 0}, "structure": {"cell": {"a": 7.623}, "sites": [["Li", "4a", 0, 0, 0], ["Ag", "8c", 0.25, 0.25, 0.25], ["Al", "4b", 0.5, 0.5, 0.5], ["F", "24e", 0.2627, 0, 0]], "relaxed_in": "r²SCAN", "starting_structure": "a calculated one from the Open Quantum Materials Database"}, "ground_state": {"method": "r²SCAN", "program": "dft", "energy_above_hull_meV_per_atom": 0, "magnetic_order": "none"}, "notes_on_the_results": {"notes": ["Without the coupling, neither edge is a threefold level that lies clear of the other bands, so no split-off energy is given."]}, "run_times": {"this_property": ["r²SCAN+SOC single point with band energies (10 atoms, 5×5×5 k-mesh, with a search for the band edges over many further k-points): 5 s on 16 vCPUs (AMD EPYC)."]}}